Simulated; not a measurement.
{"formula": "ScTi2Co3", "space_group": "P4/mmm", "property": "magnetic ground state among collinear orders", "method": {"name": "r²SCAN", "program": "dft", "known_error": "On metals of V to Ni other than oxides and halides in our tests, it told rightly whether a magnet has a net moment or is an antiferromagnet in 82 of 96, made strong magnets' net moments 14% too large on average, and gave moments to 13 of 22 that have no magnetic order. Its competing phases and elements may have used any of our builds. Put on one zero, their energies agreed within 0.13 meV per atom in nine of ten, but about one magnetic run in fifty ended in another state."}, "notes": ["The moments are spins alone, and a site's is that within a sphere whose radius is about 0.4 of its atom's shortest bond.", "A label such as Co1 counts that element's sites, in the structure's order.", "The polarisation is averaged over about 0.1 eV.", "Moments that are too large can reverse the polarisation's sign, as they do in iron.", "In our tests r²SCAN made most magnetic metals' net moments too large, a few by over half. A weak moment can be several times too large, and even a large one may not be real."], "caution": "Some of these results are doubtful; see the notes after them.", "structure": {"cell": {"a": 3.025, "c": 9.217}, "sites": [["Sc", "1a", 0, 0, 0], ["Ti", "2g", 0, 0, 0.3371], ["Co", "1d", 0.5, 0.5, 0.5], ["Co", "2h", 0.5, 0.5, 0.1891]], "relaxed_in": "r²SCAN", "starting_structure": "a calculated one from the Open Quantum Materials Database"}, "values": {"magnetic_order": "ferromagnetic", "kind_of_order_is_decided_in_this_method": true, "net_moment_μB_per_formula_unit": 2.04, "magnetisation_T": 0.28, "site_moments_μB": {"Sc": -0.23, "Ti": -0.38, "Co1": 1.34, "Co2": 1.31}, "spin_polarisation_at_fermi_level_percent": 72, "list_of_orders": [{"order": "parallel spins", "energy_meV_per_magnetic_atom": 0}, {"order": "spins opposed in all of the Co1–Co2 pairs at 2.87 Å, none of the Co1–Co1 pairs at 3.02 Å and none of the Co2–Co2 pairs at 3.49 Å", "energy_meV_per_magnetic_atom": 47}, {"order": "spins opposed in none of the Co1–Co2 pairs at 2.87 Å, none of the Co1–Co1 pairs at 3.02 Å and all of the Co2–Co2 pairs at 3.49 Å", "energy_meV_per_magnetic_atom": 60}]}, "ground_state": {"method": "r²SCAN", "program": "dft", "energy_above_hull_meV_per_atom": 0}, "notes_on_the_results": {"notes": ["By their coarse meshes of k-points, the list's energies can be several meV off.", "The opposed moments on Ti are too small to count in the order's name, and over 0.5 μB they would make it ferrimagnetic.", "This is the lowest state found from 15 collinear starts. The list's distances and energies, per Co, are from rougher runs with fewer k-points, on the structure relaxed from parallel spins. With the two compared states relaxed and with the full k-points, the best other state lies 44 meV per Co higher. The list leaves out further states, from +65 up."]}}